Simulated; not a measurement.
{"formula": "Sr11In7", "space_group": "Fm-3m", "property": "dilute substitutional solute", "of": {"solute": "As"}, "method": {"name": "r²SCAN supercell, relaxed in a fixed cell and corrected for its strain", "program": "dft", "known_error": "In pure non-magnetic metals, plain r²SCAN missed 22 measured heats of solution by 0.13 eV on average and up to 0.5, 32 changes of volume by 0.6 Å³ and up to 3.8, with transition metals' the worst, and 18 bindings with a vacancy by 0.07 eV and up to 0.2, and all three heats at saturation were 0.3 to 0.7 eV too high; no compound was checked; no magnet was checked in this functional."}, "notes": ["An element's sites are numbered in the order in which the structure lists them."], "caution": "The crystal's structure or ground state is in some doubt; see the notes after the results.", "values": {"heat_of_solution_from_its_element_eV": null, "heat_of_solution_at_saturation_eV": null, "change_of_volume_Å3_per_solute_atom": null}, "structure": {"cell": {"a": 17.815}, "sites": [["Sr", "4a", 0, 0, 0], ["Sr", "4b", 0.5, 0.5, 0.5], ["Sr", "32f", 0.3705, 0.3705, 0.3705], ["Sr", "48h", 0, 0.1677, 0.1677], ["In", "24e", 0.2813, 0, 0], ["In", "32f", 0.19, 0.19, 0.19]], "relaxed_in": "r²SCAN", "starting_structure": "a calculated one from the Materials Project"}, "ground_state": {"method": "r²SCAN", "program": "dft", "energy_above_hull_meV_per_atom": 11, "magnetic_order": "antiferromagnetic"}, "notes_on_the_results": {"notes": ["One atom of As took the place of one of In or Sr in an antiferromagnetic supercell of 72 atoms that repeats every 12.6 Å, and the atoms were relaxed in the fixed cell. Each of eight unlike sites was calculated.", "With the As on Sr4, a check fails. Of the 55 atoms over 6.0 Å away, it moves 1 by more than the 0.5 Å that is allowed. The largest such move is Sr's 4.13 Å, so the supercell may be too small for it, or the crystal unstable. So the numbers below are only as calculated, and none counts as a value.", "Its heat of solution on In1 is −2.59 eV, counted from black As (space group Cmce, not its usual form), so dissolving it gives off heat. That is for the growth of the host that favours the solute most, with a chemical potential, counted from the element at 0 K, of −0.97 eV for In, in equilibrium with solid Sr₃In₂ (structure by analogy) and solid Sr₂₈In₁₁ from the Materials Project. The heat would be −2.55 eV on In1, −2.43 eV on Sr4, −2.29 eV on Sr1, −1.63 eV on In2, −1.01 eV on Sr4, −0.38 eV on Sr2 and 0.47 eV on Sr3, in the growth that favours each. At saturation the heat on In1 is 0.55 eV, with chemical potentials, counted from the elements at 0 K, of −3.14 eV for As and −0.97 eV for In, in equilibrium with solid Sr₃In₂ (structure by analogy), solid Sr₂₈In₁₁ from the Materials Project and solid Sr₅As₃ from the Materials Project. That heat depends on how stable solid Sr₃In₂ really is, for which only a predicted structure was used. The higher the heat at saturation, the less dissolves.", "With the As on In1, relaxing moves the nearest atoms: 9 Sr by between 0.13 Å inwards and 0.02 Å outwards. The As ends 0.24 Å off the site, and as nearest neighbours has 9 Sr at 3.41 to 3.68 Å. By the cell's stress and the host's bulk modulus, each atom of As would shrink the crystal by 27.6 Å³, or 70% of a mean atom's volume. For the fixed cell's strain, 0.01 eV has been taken off its energy there. For a large misfit, larger cells changed the heats by up to 0.2 eV in our three tests, and may change them by more. One In lies 12.6 Å away, about as far as the supercell reaches, yet its bond to one Sr, which is 10.2 Å from the defect, goes from 3.90 to 4.01 Å. So the distortion may be that of the defect and its copies together, and a lone one's may differ. The As itself has next to no moment. The cell has a net moment of 1.79 μB.", "On In1 the As would change the volume by −27.8 Å³, and has 9 Sr at 3.44 to 3.79 Å. On Sr1 it would change the volume by −47.9 Å³, ends 1.19 Å off the site, and has 8 Sr at 3.24 to 3.64 Å. On In2 it would change the volume by −18.4 Å³, and has 3 In at 2.95 Å and 6 Sr at 3.31 to 3.54 Å.", "No site between the atoms was calculated. Each cell was relaxed again after the As had been pushed 0.3 Å off its place, so that no symmetry could hold it. That lowered the cell's energy by 0.42 eV for the lone As on Sr1 and 0.65 eV for the lone As on Sr4, and the results above are for those forms. A lower form may still have been missed. Zero-point motion and the entropy of vibrations are left out.", "The remaining notes are on the crystal's structure and ground state.", "DFT often gives a metal weak moments that the real one lacks, so this one's may not be real."]}, "run_times": {"this_property": ["Choice of a supercell: 2 s on 16 vCPUs (AMD EPYC).", "r²SCAN single point, 11 runs (72 atoms, 64 k-points, spin-polarised): 2.5 min to 2.0 h each on 16 vCPUs, summing to 5.4 h.", "r²SCAN single point, 4 runs (72 atoms, 64 k-points, spin-polarised): 28 to 48 min each on 32 vCPUs (Intel Xeon), summing to 2.4 h.", "r²SCAN relaxation in a fixed cell, 28 runs (72 atoms, 8 k-points, spin-polarised): from 79 s (6 steps) to 41 min (9 steps) on 16 vCPUs, summing to 5.4 h.", "Together these used 251 vCPU-hours.", "Its runs, timed or not, include those on the perfect crystal, but not any shared ones behind its elements' energies and its competing phases."]}}